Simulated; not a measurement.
{"formula": "KNaSrBr4", "space_group": "Imma", "property": "band gap", "method": {"name": "HSE06, without phonons or spin–orbit coupling, but for the values that name the coupling", "program": "dft"}, "caution": "The crystal's structure or ground state is in some doubt; see the notes after the results.", "structure": {"cell": {"a": 9.976, "b": 9.587, "c": 9.95}, "sites": [["K", "4e", 0, 0.25, 0.5865], ["Na", "4c", 0.25, 0.25, 0.25], ["Sr", "4a", 0, 0, 0], ["Br", "8h", 0, 0.0586, 0.2949], ["Br", "8i", 0.1892, 0.25, -0.0356]], "relaxed_in": "r²SCAN+rVV10", "starting_structure": "a calculated one from the Alexandria database"}, "values": {"band_gap_eV": 5.24, "gap_type": "direct", "valence_top_at": "Γ", "conduction_bottom_at": "Γ", "least_direct_gap_eV": 5.24, "band_gap_with_spin_orbit_eV": 5.16}, "ground_state": {"method": "r²SCAN+rVV10", "program": "dft", "energy_above_hull_meV_per_atom": 58, "band_gap_eV": 4.61, "magnetic_order": "none"}, "notes_on_the_results": {"notes": ["The gap with spin–orbit coupling is HSE06's, less the 0.08 eV that the coupling takes from the gap in r²SCAN on this structure.", "The remaining notes are on the crystal's structure and ground state.", "The crystal's relaxation moved far from the starting structure."], "on_the_method": {"known_error": "In our tests on ten ionic halides to which it gave 4 to 6 eV, HSE06 was 1.1 to 2.6 eV narrower than the measured band gap."}}, "run_times": {"this_property": ["HSE06 single point with band energies (14 atoms, 16 k-points, bands at 3 k-points): 16 s on 16 vCPUs (Intel Xeon).", "r²SCAN single point, 2 runs (14 atoms): 10 s (3×3×3 k-mesh) and 28 s (96 k-points) on 4 vCPUs (Intel Xeon).", "r²SCAN single point with band energies (14 atoms, 3×3×3 k-mesh, bands at 43 k-points): 12 s on 16 vCPUs (Intel Xeon).", "r²SCAN single point with band energies (14 atoms, 3×3×3 k-mesh, bands at 4 k-points): 17 s on 4 vCPUs (Intel Xeon).", "r²SCAN+SOC single point with band energies (14 atoms, 3×3×3 k-mesh, with a search for the band edges over many further k-points): 15 s on 16 vCPUs (Intel Xeon).", "Together these used 15 vCPU-minutes.", "Of these, the runs added for a study of the band edges with spin–orbit coupling (methods run: r²SCAN, r²SCAN+SOC) used 11 vCPU-minutes.", "A calculation may also rest on runs that weren't added for it."]}}